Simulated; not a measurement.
{"formula": "Nb2F5", "space_group": "Im-3m", "property": "a calculation that gave no result", "of": {"calculation": "magnetocrystalline anisotropy", "settings": {"functional": "r2SCAN", "self-consistent": false}}, "method": {"name": "magnetocrystalline anisotropy, for the crystal as relaxed in r²SCAN", "program": "dft"}, "notes": ["The remaining notes are on the crystal's structure and ground state.", "r²SCAN can choose the wrong magnetic order, or give one to a crystal that really has none."], "caution": "The crystal's structure or ground state is in some doubt; see the notes after the results.", "structure": {"cell": {"a": 8.202}, "sites": [["Nb", "12e", 0.2404, 0, 0], ["F", "6b", 0, 0.5, 0.5], ["F", "24h", 0, 0.2514, 0.2514]], "relaxed_in": "r²SCAN", "starting_structure": "a measured one from the Crystallography Open Database"}, "ground_state": {"method": "r²SCAN", "program": "dft", "energy_above_hull_meV_per_atom": 0, "magnetic_order": "ferromagnetic", "kind_of_order_is_decided_in_this_method": false}, "notes_on_the_results": {"notes": ["No orbital moments are given, since in r²SCAN the moments shrink to 0.06 μB or less, from 0.06 in the ground state. By its cubic symmetry the crystal has no anisotropy of second order.", "The remaining notes are on the crystal's structure and ground state.", "In r²SCAN, a gap as narrow as this crystal's is often half the real one, or less."]}, "run_times": {"this_calculation": ["r²SCAN single point with force-theorem magnetic anisotropy, stopped by an error (21 atoms, 4×4×4 k-mesh, spin-polarised): 21 s on 16 vCPUs (AMD EPYC).", "r²SCAN single point (21 atoms, 4×4×4 k-mesh, spin-polarised): 24 s on 4 vCPUs (AMD EPYC).", "Together these used 7.2 vCPU-minutes."]}}